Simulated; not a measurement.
{"formula": "NaSc(SeO3)2", "space_group": "Pnma", "property": "relaxed structure and ground state", "method": {"name": "r²SCAN", "program": "VASP 6.6.1", "in_general": "The crystal is relaxed with density functional theory in VASP, a plane-wave PAW code, using r²SCAN, a meta-GGA functional, with spin. DFT starts from a learned potential's guess (PET-MAD or PET-OMat) where that lies near the starting structure, and from the starting structure too where the guess goes far. A few collinear magnetic orders are tried wherever a moment survives, and the relaxation keeps the starting symmetry unless such an order lowers it. All this is at 0 K, for perfectly ordered crystals, without zero-point energy, spin–orbit coupling, a Hubbard U or long-range dispersion forces. VASP gives the energies, forces and stresses, and our own optimiser moves the atoms and the cell, with the stress corrected for the finite cutoff."}, "values": {"volume_Å3_per_atom": 14.32, "density_g_per_cm3": 3.73, "formation_energy_eV_per_atom": -1.871, "cohesive_energy_eV_per_atom": 4.57, "band_gap_eV": 4.3, "least_direct_gap_eV": 4.36, "magnetic_order": "none"}, "structure": {"cell": {"a": 12.783, "b": 5.496, "c": 8.152}, "sites": [["Na", "4c", 0.1068, 0.25, 0.0125], ["Sc", "4c", 0.4009, 0.25, 0.2007], ["Se", "4c", 0.2081, 0.25, 0.4949], ["Se", "4c", 0.429, 0.25, 0.7829], ["O", "4c", 0.3363, 0.25, 0.4383], ["O", "4c", 0.4765, 0.25, 0.9768], ["O", "8d", 0.004, 0.513, 0.1972], ["O", "8d", 0.2104, 0.0075, 0.6248]], "relaxed_in": "r²SCAN", "starting_structure": "a measured one from the Crystallography Open Database", "before_relaxation": {"space_group": "Pnma", "cell": {"a": 12.807, "b": 5.465, "c": 8.141}, "sites": [["Na", "4c", 0.1139, 0.25, 0.0119], ["Sc", "4c", 0.4001, 0.25, 0.1999], ["Se", "4c", 0.2076, 0.25, 0.4948], ["Se", "4c", 0.4312, 0.25, 0.7818], ["O", "4c", 0.3338, 0.25, 0.4359], ["O", "4c", 0.4751, 0.25, 0.9762], ["O", "8d", 0.0029, 0.5123, 0.1993], ["O", "8d", 0.2102, 0.0089, 0.6233]]}}, "measured": ["Measured at 298 K: a = 12.807 Å, b = 5.465 Å and c = 8.141 Å (Song and Ok, Inorganic Chemistry, 2015; COD 4342919). The relaxed volume is 0.5% larger. In the measured cell, the relaxed fractional coordinates put every atom within 0.10 Å of its measured place."], "notes_on_the_results": {"notes": ["Relaxed NaSc(SeO₃)₂: space group Pnma, 40 atoms in the primitive cell, 14.32 Å³ per atom, 3.73 g/cm³", "Neighbours: Na has 8 O at 2.47 to 2.91 Å [1 more O at 3.48 Å]. Sc has 6 O at 2.07 to 2.13 Å [ScO₆ octahedron, angles 83 to 94°]. Se1 and Se2 have 3 O at 1.69 to 1.71 Å [SeO₃ trigonal pyramid]. O1 has 1 Se at 1.70 Å, 1 Sc at 2.11 Å (Se–O–Sc 129°) and 2 Na at 2.91 Å. O2 has 1 Se at 1.69 Å and 1 Sc at 2.07 Å (Se–O–Sc 131°). O3 has 1 Se at 1.71 Å, 1 Sc at 2.13 Å (Se–O–Sc 132°) and 2 Na at 2.47 and 2.57 Å. O4 has 1 Se at 1.70 Å, 1 Sc at 2.10 Å (Se–O–Sc 134°) and 1 Na at 2.88 Å. The shortest Na–Sc distance is 3.52 Å and Na–Na 3.88 Å.", "Formation energy: −1.871 eV per atom, from bcc Na (space group Im-3m), hcp Sc (space group P6_3/mmc, ferromagnetic in r²SCAN, unlike the real metal; the moments lower it by about 40 meV per atom), trigonal Se (space group P3_121) and O₂ molecules.", "Magnetism: no moments survive from a start with parallel spins.", "Band gap (r²SCAN): 4.30 eV, indirect, from Γ to the zone-boundary point k = (0, 0, 0.5). The least direct gap is 4.36 eV, at Γ. Here k is in the reciprocal axes of the conventional cell."]}, "run_times": {"this_calculation": ["The learned potential PET-MAD, first guess at the structure, which DFT may not use (40 atoms): 17 s on 4 vCPUs (AMD EPYC).", "VASP, r²SCAN single point (40 atoms, 12 k-points, spin-polarised, light settings): 25 min on 4 vCPUs (AMD EPYC).", "VASP, r²SCAN single point (40 atoms, 36 k-points): 12 min on 16 vCPUs (AMD EPYC).", "The learned potential PET-OMat, finite-difference Hessian to precondition DFT's relaxation (40 atoms): 12 s on 4 vCPUs (Intel Xeon).", "VASP, r²SCAN relaxation (40 atoms, 12 k-points, 3 steps): 12 min on 16 vCPUs (AMD EPYC).", "VASP, r²SCAN single point with band energies (40 atoms, 24 k-points, bands at 98 k-points): 70 min on 16 vCPUs (AMD EPYC).", "Together these used 26 vCPU-hours."]}}